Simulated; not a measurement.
{"formula": "Cu3PO4", "space_group": "P-43m", "property": "Seebeck coefficient against doping and temperature", "of": {"carriers": "holes"}, "method": {"name": "Boltzmann equation at a constant relaxation time, on r²SCAN's bands with spin–orbit coupling", "program": "The DFT code and BoltzTraP2 26.3.1", "known_error": "In our tests on six undoped semimetals at 300 K, it had the wrong sign in four, and missed the measured coefficients by 9 to 177 μV/K. In later tests with the DFT code on ScAs and WSi₂, whose bands overlap by over 1 eV, it had the right signs, and missed their small coefficients by up to 7 μV/K. Our only test on a doped crystal whose bands overlap by over 0.1 eV in r²SCAN was Cu₃SbSe₄, which is really a semiconductor, and there it missed measured coefficients by up to 340 μV/K."}, "notes": ["BoltzTraP2 interpolated the bands from 257 k-points that symmetry leaves distinct, and misses further points near the edges by about 1 meV.", "Each mass is that of one parabolic band with as many holes and the same conductivity or Seebeck coefficient. Those are of the holes alone, and count the undoped crystal's own among them.", "While one sign of carrier conducts, the coefficient depends on how the relaxation time changes with energy, and not on its length. The second set of values has scattering in proportion to the density of states, which in doped crystals missed measurements by more, nearly always falling short, and sometimes had the wrong sign. Among undoped semimetals it had the measured sign in CoSi, NbP, NbAs, TaAs and ScAs, but on r²SCAN's bands not in Fe₂VAl.", "Doping only moves the Fermi level in the static crystal's bands, which is crude at 10²¹ per cm³. Phonon drag and polarons are left out, and whether the crystal can be so doped or so heated isn't calculated.", "The remaining notes are on the crystal's structure and ground state.", "r²SCAN binds monovalent Cu in oxides too weakly against divalent Cu and the metal, by about 0.1 eV for each Cu atom in our test against measurement. So it makes Cu₂O unstable against CuO and Cu, though the real one is stable.", "r²SCAN puts Cu's and Ag's filled d levels too high, so such a compound's gap is typically 0.8 to 1.5 eV too narrow, and can close."], "caution": "Some of these results are doubtful; see the notes after them.", "structure": {"cell": {"a": 4.471}, "sites": [["Cu", "3c", 0, 0.5, 0.5], ["P", "1a", 0, 0, 0], ["O", "4e", 0.1997, 0.1997, 0.1997]], "relaxed_in": "r²SCAN", "starting_structure": "a calculated one from the Open Quantum Materials Database"}, "values": {"net_doping_per_cm3": [1e+18, 1e+19, 1e+20, 1e+21], "seebeck_coefficient_microvolt_per_K": {"300 K": [11, 11, 15, 35], "600 K": [-3, -2, 3, 33], "900 K": [-20, -20, -17, 12]}, "seebeck_coefficient_with_scattering_by_density_of_states_microvolt_per_K": {"300 K": [-128, -129, -137, -122], "600 K": [-91, -92, -99, -145], "900 K": [-76, -76, -80, -117]}, "conductivity_over_relaxation_time_1e18_per_ohm_m_s": {"300 K": [23, 23, 24, 28], "600 K": [27, 27, 27, 29], "900 K": [32, 32, 32, 31]}, "undoped_seebeck_coefficient_microvolt_per_K": {"300 K": 11, "600 K": -3, "900 K": -20}, "undoped_seebeck_coefficient_with_scattering_by_density_of_states_microvolt_per_K": {"300 K": -128, "600 K": -91, "900 K": -75}, "undoped_conductivity_over_relaxation_time_1e18_per_ohm_m_s": {"300 K": 23, "600 K": 27, "900 K": 32}, "undoped_carriers_of_each_sign_per_cm3": {"300 K": 3.6e+20, "600 K": 4.4e+20, "900 K": 5.6e+20}, "fermi_level_below_the_valence_band_top_eV": {"300 K": [0.02, 0.02, 0.03, 0.08], "600 K": [-0.03, -0.02, -0.02, 0.05], "900 K": [-0.08, -0.08, -0.07, 0.0]}, "conductivity_mass_in_electron_masses": {"300 K": [2.5, 2.5, 2.5, 2.7], "600 K": [3.0, 3.0, 3.0, 3.1], "900 K": [3.8, 3.8, 3.8, 4.0]}, "seebeck_mass_in_electron_masses": {"300 K": [4.8, 4.8, 4.8, 4.8], "600 K": [4.6, 4.6, 4.6, 4.5], "900 K": [4.2, 4.2, 4.2, 4.1]}, "highest_power_factor_over_relaxation_time_1e10_W_per_m_K2_s": {"300 K": 3.4, "600 K": 3.3, "900 K": 0.47}, "doping_at_that_power_factor_per_cm3": {"300 K": 1e+21, "600 K": 1e+21, "900 K": 1e+21}, "seebeck_coefficient_at_that_power_factor_microvolt_per_K": {"300 K": 35, "600 K": 33, "900 K": 12}, "overlap_of_these_bands_eV": 0.39}, "ground_state": {"method": "r²SCAN", "program": "dft", "energy_above_hull_meV_per_atom": 172, "magnetic_order": "none"}, "notes_on_the_results": {"notes": ["The undoped crystal's own electrons and holes change the coefficient by 10 μV/K or more up to 10²¹ per cm³ at 300 K, up to 10²¹ at 600 K and up to 10²¹ at 900 K, and the second set's often at heavier doping and lower temperature too. Those values, of which some even have their sign reversed, hang on the overlap, and on giving electrons and holes the same relaxation time. r²SCAN can close a real gap. HSE06 gives these bands a gap of 1.15 eV.", "The bands have an overlap of 0.39 eV, against an overlap of 0.38 eV without spin–orbit coupling. A narrow gap or an overlap can change much with the method, and these results with it.", "Within 0.3 eV of their top, the valence bands have maxima at M (3 valleys). Valleys with a barrier of under 15 meV between them count as one.", "If the real crystal has a gap, even HSE06 may leave it too narrow or closed, since the structure was relaxed without one, which can move the bonds that set it.", "The undoped values hang on the overlap, and the coefficient above all on the assumption that electrons and holes have the same relaxation time. At 300 K the two sets disagree even in its sign, so the bands alone don't settle it.", "The highest power factor is sought among the dopings of 10¹⁷ to 10²¹ per cm³ that give the coefficient the carriers' own sign, and leave the Fermi level within 0.5 eV of the overlap. At 300, 600 and 900 K it is still rising at one of those limits. At 300, 600 and 900 K its coefficient is under 100 μV/K in size, so the carriers' own conduction of heat would leave a poor thermoelectric."]}, "run_times": {"this_property": ["r²SCAN+SOC single point with band energies, 3 runs (8 atoms, 9×9×9 k-mesh): from 11 s (bands at 28 k-points) to 39 s (bands at 158 k-points) on 16 vCPUs, summing to 68 s.", "BoltzTraP2, band interpolation and Boltzmann transport (8 atoms, 28 bands, 257 irreducible k-points): 22 s on 4 vCPUs (Intel Xeon).", "BoltzTraP2, band interpolation and search for valleys (8 atoms, 28 bands, 257 irreducible k-points): 3 s on 4 vCPUs (Intel Xeon).", "Together these used 20 vCPU-minutes."]}}